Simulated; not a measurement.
{"formula": "NaCaCeF6", "space_group": "P3", "property": "orbital make-up of the electronic states", "method": {"name": "r²SCAN+U (U = 1 eV on Ce), with Löwdin's projections of the states", "program": "dft", "known_error": "We haven't tested it with a U on an f shell, and without a U another choice of orbitals often changes a share by 10 to 60% of itself, and typically moves a centre by 0.1 eV, or by 0.3 for an early metal's d and 0.7 for a metal's p."}, "notes": ["The DFT code projects the states on free atoms' orbitals, made orthogonal by Löwdin's method, and our own script averages over energy, so counts and shares are approximate.", "A shell's centre is the mean energy of the middle 80% of its filled states, over all its element's atoms, and its marks are the means around their 10% and 90% points. Its count includes its share of the bonds, so a formally empty shell has one too.", "What a shell has below the lowest energy that is counted, as in the 2s bands of N, O and F, is left out, so its count can be short.", "Energies are from the valence-band top, and states are counted down to −12 eV. A shell may have gaps between its marks, so its centre is a mean and needn't be a level. Weight in a distant band can pull a mark far out, and the centre too.", "The U lowers the filled states of the shell that it acts on and raises the empty ones, so these figures depend on its size.", "The shares of the highest filled and the lowest empty state are means over any states that are degenerate with them. Those within 0.3 eV can differ, since a flatter band nearby can outweigh that state.", "Most metals' empty p shells aren't projected on, so their neighbours' counts and shares take in part of that weight.", "The empty d shell of Ca is projected on for the shares, and not for the counts.", "The d shells of Ca and Ce are wide enough to take in part of the neighbours' states, so their weight in the filled states can be too high.", "These states are calculated without spin–orbit coupling, which would split Ce 4f.", "The remaining notes are on the crystal's structure and ground state.", "In our tests on UO₂, CeO₂ and CeF₃, the gap in r²SCAN+U was about 1 to 3 eV too narrow (against the measured gaps in Chen and Kaltsoyannis, J. Phys. Chem. C 126, 11426, 2022; Lukens et al., Chemical Science, 2023; and Itoh et al., Journal of Luminescence, 2009).", "r²SCAN+U can choose the wrong magnetic order, or give one to a crystal that really has none."], "caution": "The crystal's structure or ground state is in some doubt; see the notes after the results.", "structure": {"cell": {"a": 6.048, "c": 3.714}, "sites": [["Na", "1a", 0, 0, 0], ["Ca", "1b", "1/3", "2/3", 0.2361], ["Ce", "1c", "2/3", "1/3", 0.7186], ["F", "3d", 0.0853, 0.7001, 0.7324], ["F", "3d", 0.3895, 0.0816, 0.2225]], "relaxed_in": "r²SCAN+U (U = 1 eV on Ce)", "starting_structure": "a calculated one, made by putting other elements into a structure from the Materials Project or the Crystallography Open Database and relaxing it with the learned potential PET-OMat"}, "values": {"filled_shells": {"Ce 5d": {"electrons_per_atom": 0.9, "centre_eV": -6.38, "lower_mark_eV": -6.9, "upper_mark_eV": -5.1}, "Ce 4f": {"electrons_per_atom": 1.2, "centre_eV": -0.34, "lower_mark_eV": -4.5, "upper_mark_eV": 0.0}, "F 2p": {"electrons_per_atom": 5.6, "centre_eV": -5.49, "lower_mark_eV": -6.7, "upper_mark_eV": -4.6}}, "shares_within_0.3_eV_of_the_valence_band_top_percent": {"Ce 4f": 98, "F 2p": 2}, "shares_within_0.3_eV_of_the_conduction_band_bottom_percent": {"Ce 4f": 98, "F 2p": 1}, "shares_of_the_highest_filled_state_percent": {"Ce 4f": 98, "F 2p": 2}, "shares_of_the_lowest_empty_state_percent": {"Ce 4f": 99, "F 2p": 1}}, "ground_state": {"method": "r²SCAN+U", "program": "dft", "energy_above_hull_meV_per_atom": 0, "magnetic_order": "antiferromagnetic"}, "notes_on_the_results": {"notes": ["The remaining notes are on the crystal's structure and ground state.", "The electrons with a U may settle in several states, and this is the lowest that a search found in this cell."]}, "run_times": {"this_property": ["r²SCAN+U single point with density of states, 2 runs (18 atoms, 96 k-points, 972-point k-mesh for the density of states, spin-polarised): 6.0 to 8.0 min each on 16 vCPUs (Intel Xeon).", "Of these, the runs added for the analysis of the shells (methods run: r²SCAN+U) used 2.1 vCPU-hours.", "Of these, the runs added for the analysis of the band edges (methods run: r²SCAN+U) used 97 vCPU-minutes.", "A calculation may also rest on runs that weren't added for it."]}}